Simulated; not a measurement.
{"series": "Capture at the levels of C_O–Ta_Hf in monoclinic HfO₂", "what_changes": "the charge", "about": "These values are gathered from the members' own records, and the series may have further members that aren't given here. A pair of members is compared in the methods that have both. The methods disagree on it if two put it in opposite orders, each by more than any stated margin, and it's otherwise too close to tell if one is within that margin. Signs are counted likewise. A percentage is null where the mean size is within the margin. Agreement between methods doesn't show that they're right.", "quantities": [{"quantity": "the level above the valence band, in eV", "methods_and_checks": ["DFT, in supercells of 120 to 224 sites, with the screened hybrid HSE06, r²SCAN with 1/ε∞ of exact exchange (DD-r²SCAN), the middle-range hybrid HISS and plain r²SCAN. Each has its own band edges and its own curves, along the line between the two charges' minima. A small v is a vacancy. HSE06's levels passed their lab check, missing 55 measured ones, mostly in Si, Ge and GaN, by 0.13 eV on average (10% of the gap), while HISS's and r²SCAN's failed it. HSE06's differences within a host missed by 0.14 eV, nearly their own mean size, its only three in oxides were about 0.4 eV too shallow, and no gate oxide or silicon nitride was checked."], "members": [{"member": "(0/-1)", "note": "It lies on site 1 of O's 2 kinds (4 Hf at a mean 2.20 Å in the crystal). 0 is never the stable charge.", "HSE06": 2.63, "DD-r²SCAN": 3.16, "HISS": 3.3, "r²SCAN": 1.92}, {"member": "(-1/-2)", "note": "It lies on site 1 of O's 2 kinds (4 Hf at a mean 2.20 Å in the crystal). It's outside the gap in r²SCAN.", "HSE06": 5.54, "DD-r²SCAN": 5.98, "HISS": 6.16, "r²SCAN": 4.73}], "agreement": {"margin": 0.03, "all methods": {"on_each_member's_sign": {"disagree": 0}, "on_each_pair's_order": {"disagree": 0}}, "DD-r²SCAN against HSE06": {"on_each_member's_sign": {"disagree": 0}, "on_each_pair's_order": {"disagree": 0}, "mean_difference": 0.485, "mean_absolute_difference_as_percent_of_the_mean_size": 11.9, "mean_absolute_difference_in_changes_between_members_as_percent_of_their_mean_size": 3.1}, "HISS against HSE06": {"on_each_member's_sign": {"disagree": 0}, "on_each_pair's_order": {"disagree": 0}, "mean_difference": 0.645, "mean_absolute_difference_as_percent_of_the_mean_size": 15.8, "mean_absolute_difference_in_changes_between_members_as_percent_of_their_mean_size": 1.7}, "r²SCAN against HSE06": {"on_each_member's_sign": {"disagree": 0}, "on_each_pair's_order": {"disagree": 0}, "mean_difference": -0.76, "mean_absolute_difference_as_percent_of_the_mean_size": 18.6, "mean_absolute_difference_in_changes_between_members_as_percent_of_their_mean_size": 3.4}}}, {"quantity": "the mean of the two charges' relaxation energies, in eV", "methods_and_checks": ["DFT, in supercells of 120 to 224 sites, with the screened hybrid HSE06, r²SCAN with 1/ε∞ of exact exchange (DD-r²SCAN), the middle-range hybrid HISS and plain r²SCAN. Each has its own band edges and its own curves, along the line between the two charges' minima. A small v is a vacancy. These missed their lab check: 20 in HSE06, mostly in GaN, were too large by 0.17 eV on average (53% of their mean), as an offset and not a factor, though changes within a host were good to 28%."], "members": [{"member": "(0/-1)", "note": "It lies on site 1 of O's 2 kinds (4 Hf at a mean 2.20 Å in the crystal). 0 is never the stable charge.", "HSE06": 1.02, "DD-r²SCAN": 1.07, "HISS": 1.11, "r²SCAN": 0.95}, {"member": "(-1/-2)", "note": "It lies on site 1 of O's 2 kinds (4 Hf at a mean 2.20 Å in the crystal). HSE06's and r²SCAN's rest on an extended curve.", "HSE06": 0.71, "DD-r²SCAN": 0.78, "HISS": 0.83, "r²SCAN": 0.56}], "agreement": {"margin": 0.03, "all methods": {"on_each_member's_sign": {"disagree": 0}, "on_each_pair's_order": {"disagree": 0}}, "DD-r²SCAN against HSE06": {"on_each_member's_sign": {"disagree": 0}, "on_each_pair's_order": {"disagree": 0}, "mean_difference": 0.06, "mean_absolute_difference_as_percent_of_the_mean_size": 6.9, "mean_absolute_difference_in_changes_between_members_as_percent_of_their_mean_size": 6.5}, "HISS against HSE06": {"on_each_member's_sign": {"disagree": 0}, "on_each_pair's_order": {"disagree": 0}, "mean_difference": 0.105, "mean_absolute_difference_as_percent_of_the_mean_size": 12.1, "mean_absolute_difference_in_changes_between_members_as_percent_of_their_mean_size": 9.7}, "r²SCAN against HSE06": {"on_each_member's_sign": {"disagree": 0}, "on_each_pair's_order": {"disagree": 0}, "mean_difference": -0.11, "mean_absolute_difference_as_percent_of_the_mean_size": 12.7, "mean_absolute_difference_in_changes_between_members_as_percent_of_their_mean_size": 25.8}}}, {"quantity": "the classical barrier to capturing an electron, in eV, where the level is in the gap and the curves give one under 2.5", "methods_and_checks": ["DFT, in supercells of 120 to 224 sites, with the screened hybrid HSE06, r²SCAN with 1/ε∞ of exact exchange (DD-r²SCAN), the middle-range hybrid HISS and plain r²SCAN. Each has its own band edges and its own curves, along the line between the two charges' minima. A small v is a vacancy. These missed their lab check: half of 16 in HSE06 were 0.12 to 2.3 eV where the measured activation energy is under 0.09, so a high one doesn't show that the real capture is slow."], "members": [{"member": "(0/-1)", "note": "It lies on site 1 of O's 2 kinds (4 Hf at a mean 2.20 Å in the crystal). 0 is never the stable charge."}, {"member": "(-1/-2)", "note": "It lies on site 1 of O's 2 kinds (4 Hf at a mean 2.20 Å in the crystal).", "DD-r²SCAN": 0.01, "HISS": 0.05}]}]}